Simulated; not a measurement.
{"formula": "C10H18N2O7", "space_group": "Pc", "property": "electric field gradients and quadrupole couplings", "method": {"name": "r²SCAN+rVV10", "program": "dft", "known_error": "In our tests on 74 crystals, 83 quadrupole couplings of various elements lay typically 10% from the measured ones, and within 25% four times in five, though small ones can be far off."}, "notes": ["The gradients are for atoms at rest. Vzz is the tensor's principal value of largest size. A coupling is the size of eQVzz/h, for the isotope's tabulated quadrupole moment Q (Stone, IAEA, INDC(NDS)-0833, 2021). A site's number counts its element's sites in the structure's order.", "Our tests had no ²H, and no ¹⁴N in a molecule. Where water or a CH₃, NH₃ or NH₄ group turns, a measured coupling is an average, and can be far smaller.", "The remaining notes are on the crystal's structure and ground state.", "The gap in r²SCAN+rVV10 is typically 20 to 30% too narrow, by our tests."], "caution": "Some of these results are doubtful; see the notes after them.", "values": {"sites": {"C1": {"Vzz_1e21_V_per_m2": 4.26, "asymmetry": 0.11}, "C2": {"Vzz_1e21_V_per_m2": 3.5, "asymmetry": 0.36}, "C3": {"Vzz_1e21_V_per_m2": 3.59, "asymmetry": 0.61}, "C4": {"Vzz_1e21_V_per_m2": 3.84, "asymmetry": 0.27}, "C5": {"Vzz_1e21_V_per_m2": 3.62, "asymmetry": 0.06}, "C6": {"Vzz_1e21_V_per_m2": 3.79, "asymmetry": 0.37}, "C7": {"Vzz_1e21_V_per_m2": 4.09, "asymmetry": 0.27}, "C8": {"Vzz_1e21_V_per_m2": 3.83, "asymmetry": 0.13}, "C9": {"Vzz_1e21_V_per_m2": 3.81, "asymmetry": 0.36}, "C10": {"Vzz_1e21_V_per_m2": 3.73, "asymmetry": 0.2}, "H1": {"Vzz_1e21_V_per_m2": 2.58, "asymmetry": 0.04, "isotope": "2H", "quadrupole_coupling_size_MHz": 0.178, "highest_NQR_line_MHz": 0.136}, "H2": {"Vzz_1e21_V_per_m2": 2.61, "asymmetry": 0.07, "isotope": "2H", "quadrupole_coupling_size_MHz": 0.18, "highest_NQR_line_MHz": 0.139}, "H3": {"Vzz_1e21_V_per_m2": 3.33, "asymmetry": 0.15, "isotope": "2H", "quadrupole_coupling_size_MHz": 0.23, "highest_NQR_line_MHz": 0.181}, "H4": {"Vzz_1e21_V_per_m2": 2.55, "asymmetry": 0.08, "isotope": "2H", "quadrupole_coupling_size_MHz": 0.177, "highest_NQR_line_MHz": 0.136}, "H5": {"Vzz_1e21_V_per_m2": 2.6, "asymmetry": 0.09, "isotope": "2H", "quadrupole_coupling_size_MHz": 0.18, "highest_NQR_line_MHz": 0.139}, "H6": {"Vzz_1e21_V_per_m2": 2.55, "asymmetry": 0.09, "isotope": "2H", "quadrupole_coupling_size_MHz": 0.176, "highest_NQR_line_MHz": 0.136}, "H7": {"Vzz_1e21_V_per_m2": 2.67, "asymmetry": 0.06, "isotope": "2H", "quadrupole_coupling_size_MHz": 0.185, "highest_NQR_line_MHz": 0.142}, "H8": {"Vzz_1e21_V_per_m2": 2.56, "asymmetry": 0.07, "isotope": "2H", "quadrupole_coupling_size_MHz": 0.177, "highest_NQR_line_MHz": 0.136}, "H9": {"Vzz_1e21_V_per_m2": 2.25, "asymmetry": 0.05, "isotope": "2H", "quadrupole_coupling_size_MHz": 0.156, "highest_NQR_line_MHz": 0.119}, "H10": {"Vzz_1e21_V_per_m2": 2.49, "asymmetry": 0.14, "isotope": "2H", "quadrupole_coupling_size_MHz": 0.172, "highest_NQR_line_MHz": 0.135}, "H11": {"Vzz_1e21_V_per_m2": 2.62, "asymmetry": 0.09, "isotope": "2H", "quadrupole_coupling_size_MHz": 0.181, "highest_NQR_line_MHz": 0.14}, "H12": {"Vzz_1e21_V_per_m2": 2.68, "asymmetry": 0.1, "isotope": "2H", "quadrupole_coupling_size_MHz": 0.185, "highest_NQR_line_MHz": 0.143}, "H13": {"Vzz_1e21_V_per_m2": 2.67, "asymmetry": 0.11, "isotope": "2H", "quadrupole_coupling_size_MHz": 0.184, "highest_NQR_line_MHz": 0.144}, "H14": {"Vzz_1e21_V_per_m2": 2.61, "asymmetry": 0.11, "isotope": "2H", "quadrupole_coupling_size_MHz": 0.18, "highest_NQR_line_MHz": 0.14}, "H15": {"Vzz_1e21_V_per_m2": 2.4, "asymmetry": 0.0, "isotope": "2H", "quadrupole_coupling_size_MHz": 0.166, "highest_NQR_line_MHz": 0.125}, "H16": {"Vzz_1e21_V_per_m2": 2.68, "asymmetry": 0.08, "isotope": "2H", "quadrupole_coupling_size_MHz": 0.185, "highest_NQR_line_MHz": 0.143}, "H17": {"Vzz_1e21_V_per_m2": 2.61, "asymmetry": 0.09, "isotope": "2H", "quadrupole_coupling_size_MHz": 0.18, "highest_NQR_line_MHz": 0.139}, "H18": {"Vzz_1e21_V_per_m2": 1.14, "asymmetry": 0.29, "isotope": "2H", "quadrupole_coupling_size_MHz": 0.079, "highest_NQR_line_MHz": 0.065}, "O1": {"Vzz_1e21_V_per_m2": -16.1, "asymmetry": 0.93, "isotope": "17O", "quadrupole_coupling_size_MHz": 9.94, "highest_NQR_line_MHz": 2.66}, "O2": {"Vzz_1e21_V_per_m2": 11.8, "asymmetry": 0.1, "isotope": "17O", "quadrupole_coupling_size_MHz": 7.31, "highest_NQR_line_MHz": 2.19}, "O3": {"Vzz_1e21_V_per_m2": -14.3, "asymmetry": 0.12, "isotope": "17O", "quadrupole_coupling_size_MHz": 8.86, "highest_NQR_line_MHz": 2.65}, "O4": {"Vzz_1e21_V_per_m2": -13.1, "asymmetry": 0.45, "isotope": "17O", "quadrupole_coupling_size_MHz": 8.14, "highest_NQR_line_MHz": 2.35}, "O5": {"Vzz_1e21_V_per_m2": -13.2, "asymmetry": 0.44, "isotope": "17O", "quadrupole_coupling_size_MHz": 8.15, "highest_NQR_line_MHz": 2.36}, "O6": {"Vzz_1e21_V_per_m2": -12.9, "asymmetry": 0.42, "isotope": "17O", "quadrupole_coupling_size_MHz": 7.98, "highest_NQR_line_MHz": 2.32}, "O7": {"Vzz_1e21_V_per_m2": -10.3, "asymmetry": 0.93, "isotope": "17O", "quadrupole_coupling_size_MHz": 6.37, "highest_NQR_line_MHz": 1.7}, "N1": {"Vzz_1e21_V_per_m2": -3.31, "asymmetry": 0.01, "Vzz_axis": "towards a neighbouring H", "isotope": "14N", "quadrupole_coupling_size_MHz": 1.63, "highest_NQR_line_MHz": 1.23}, "N2": {"Vzz_1e21_V_per_m2": -2.66, "asymmetry": 0.27, "Vzz_axis": "towards a neighbouring H", "isotope": "14N", "quadrupole_coupling_size_MHz": 1.31, "highest_NQR_line_MHz": 1.07}}}, "structure": {"cell": {"a": 7.043, "b": 8.059, "c": 10.266, "beta": 105.71}, "sites": [["C", "2a", 0, 0.0201, 0], ["C", "2a", 0.0964, 0.1317, 0.9198], ["C", "2a", 0.2493, 0.4444, 0.1336], ["C", "2a", 0.2821, 0.3743, 0.2753], ["C", "2a", 0.4901, 0.0973, 0.7612], ["C", "2a", 0.516, 0.2171, 0.4533], ["C", "2a", 0.6304, 0.4606, 0.3422], ["C", "2a", 0.6625, 0.1207, 0.8877], ["C", "2a", 0.7229, 0.152, 0.509], ["C", "2a", 0.7851, 0.4278, 0.2666], ["H", "2a", 0.0358, 0.2576, 0.91], ["H", "2a", 0.0817, 0.0963, 0.5235], ["H", "2a", 0.1575, 0.1217, 0.748], ["H", "2a", 0.1841, 0.268, 0.2721], ["H", "2a", 0.252, 0.1407, 0.9763], ["H", "2a", 0.2522, 0.4659, 0.3457], ["H", "2a", 0.4065, 0.1181, 0.4301], ["H", "2a", 0.4816, 0.2972, 0.5295], ["H", "2a", 0.5169, 0.2351, 0.2554], ["H", "2a", 0.5453, 0.4292, 0.8023], ["H", "2a", 0.6121, 0.1566, 0.9754], ["H", "2a", 0.7008, 0.4813, 0.4495], ["H", "2a", 0.7321, 0.0913, 0.6051], ["H", "2a", 0.7519, 0.2214, 0.8648], ["H", "2a", 0.7993, 0.0892, 0.3356], ["H", "2a", 0.8312, 0.2516, 0.5279], ["H", "2a", 0.9914, 0.0786, 0.0939], ["H", "2a", 0.9904, 0.4761, 0.6514], ["O", "2a", 0.0713, 0.0588, 0.7908], ["O", "2a", 0.0776, 0.4871, 0.5817], ["O", "2a", 0.3748, 0.4311, 0.0723], ["O", "2a", 0.3717, 0.2167, 0.7345], ["O", "2a", 0.4829, 0.0324, 0.1924], ["O", "2a", 0.8283, 0.2822, 0.2457], ["O", "2a", 0.8592, 0.4421, 0.7308], ["N", "2a", 0.4903, 0.3178, 0.3271], ["N", "2a", 0.7927, 0.0273, 0.4235]], "relaxed_in": "r²SCAN+rVV10", "starting_structure": "a measured one from the Crystallography Open Database"}, "ground_state": {"method": "r²SCAN+rVV10", "program": "dft", "energy_above_hull_meV_per_atom": 168, "magnetic_order": "none"}, "notes_on_the_results": {"notes": ["By Löwdin's projections, N1's p orbital along the axis of Vzz holds 1.38 electrons, and the two across it 1.22 each on average; N2's p orbital along the axis of Vzz holds 1.37 electrons, and the two across it 1.23 each on average. These counts move charge from anions to cations, so they compare only between sites with like neighbours, and to about 0.03 electron. In our tests an imbalance of under 0.2 electron followed the gradient poorly.", "Where the asymmetry is near 1, Vzz's sign and axis say little."]}, "run_times": {"this_property": ["r²SCAN+rVV10 single point with electric field gradients (74 atoms, 72 k-points): 30 s on 16 vCPUs (AMD EPYC).", "r²SCAN+rVV10 single point (74 atoms, 72 k-points): 2.0 min on 16 vCPUs (Intel Xeon).", "Together these used 39 vCPU-minutes."]}}